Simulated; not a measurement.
{"formula": "Mn2Br3Cl", "space_group": "C2/m", "property": "magnetic ground state among collinear orders", "method": {"name": "r²SCAN+U+rVV10 (U = 1.7 eV on Mn)", "program": "dft", "known_error": "On oxides and halides with a U in our tests, it told rightly whether a magnet has a net moment or is an antiferromagnet in 158 of 184, missed measured ordered moments by 0.3 μB on average, and gave an order to 10 of 11 that really have none. Its competing phases and elements may have used any of our builds. Put on one zero, their energies agreed within 0.13 meV per atom in nine of ten, but about one magnetic run in fifty ended in another state."}, "notes": ["The moments are spins alone, and a site's is that within a sphere whose radius is about 0.4 of its atom's shortest bond.", "A label such as Mn1 counts that element's sites, in the structure's order.", "In our tests on five chlorides and bromides, the gap in r²SCAN with a U was up to 1.5 eV too narrow."], "caution": "Some of these results are doubtful; see the notes after them.", "structure": {"cell": {"a": 16.499, "b": 3.823, "c": 13.212, "beta": 131.25}, "sites": [["Mn", "4i", 0.2505, 0, 0.3742], ["Mn", "4i", 0.2483, 0, 0.8723], ["Br", "4i", 0.1271, 0, 0.9386], ["Br", "4i", 0.1263, 0, 0.4422], ["Br", "4i", 0.3737, 0, 0.8101], ["Cl", "4i", 0.3587, 0, 0.2979]], "relaxed_in": "r²SCAN+U+rVV10 (U = 1.7 eV on Mn)", "starting_structure": "a calculated one from the Alexandria database"}, "values": {"magnetic_order": "antiferromagnetic", "kind_of_order_is_decided_in_this_method": true, "net_moment_μB_per_formula_unit": 0.0, "site_moments_μB": {"Mn1": [4.5, -4.5], "Mn2": [4.51, -4.51], "Br1": [0.07, -0.07], "Br2": [0.07, -0.07], "Br3": [0.07, -0.07], "Cl": [0.07, -0.07]}, "list_of_orders": [{"order": "the ground state's order (spins opposed in none of the Mn1–Mn2 pairs at 3.79 Å, none of the Mn1–Mn1 pairs at 3.84 Å, none of the Mn2–Mn2 pairs at 3.85 Å and all of the Mn1–Mn1 pairs at 6.54 Å)", "energy_meV_per_magnetic_atom": -0.9}, {"order": "spins opposed in none of the Mn1–Mn2 pairs at 3.79 Å, all of the Mn1–Mn1 pairs at 3.84 Å, none of the Mn2–Mn2 pairs at 3.85 Å and none of the Mn1–Mn1 pairs at 6.54 Å", "energy_meV_per_magnetic_atom": -0.8}, {"order": "spins opposed in none of the Mn1–Mn2 pairs at 3.79 Å, all of the Mn1–Mn1 pairs at 3.84 Å, all of the Mn2–Mn2 pairs at 3.85 Å and none of the Mn1–Mn1 pairs at 6.54 Å", "energy_meV_per_magnetic_atom": -0.5}, {"order": "parallel spins", "energy_meV_per_magnetic_atom": 0}, {"order": "spins opposed in all of the Mn1–Mn2 pairs at 3.79 Å, none of the Mn1–Mn1 pairs at 3.84 Å, none of the Mn2–Mn2 pairs at 3.85 Å and none of the Mn1–Mn1 pairs at 6.54 Å", "energy_meV_per_magnetic_atom": 0.2}]}, "ground_state": {"method": "r²SCAN+U+rVV10", "program": "dft", "energy_above_hull_meV_per_atom": 4}, "notes_on_the_results": {"notes": ["By their coarse meshes of k-points, the list's energies can be several meV off.", "Spins are parallel out to 3.85 Å, and opposed in all of the Mn1–Mn1 pairs at 6.54 Å and in all of the Mn1–Mn2 pairs at 6.56 Å. The spins form alternating (100) layers, 6.2 Å apart.", "This is the lowest state found from 32 collinear starts. The list's distances and energies, per Mn, are from rougher runs with fewer k-points, on the structure relaxed from parallel spins. With the full k-points, and relaxed only where that promised a gain, this state lies 0.9 meV per Mn below parallel spins. Relaxing this order promised next to no gain, so its structure is the one to which the parallel start relaxed. The list leaves out further states, from −0.5 up."]}}